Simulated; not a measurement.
{"formula": "Ag2ZnI4", "space_group": "Pmn2_1", "property": "orbital make-up of the electronic states", "method": {"name": "r²SCAN+rVV10, with Löwdin's projections of the states", "program": "our DFT code", "known_error": "In our tests on 61 crystals, our DFT code and VASP agreed within 0.05 eV on a centre and 1 point on a share nine times in ten, but another choice of orbitals often changes a share by 10 to 60% of itself, and typically moves a centre by 0.1 eV, or by 0.3 for an early metal's d and 0.7 for a metal's p."}, "notes": ["Our DFT code projects the states on free atoms' orbitals, made orthogonal by Löwdin's method, and our own script averages over energy, so counts and shares are approximate.", "A shell's centre is the mean energy of the middle 80% of its filled states, over all its element's atoms, and its marks are the means around their 10% and 90% points. Its count includes its share of the bonds, so a formally empty shell has one too.", "In our tests against measurement (in arXiv:1505.05245 and arXiv:2007.11150), r²SCAN put the d states of Zn and Cd 1.6 to 3.2 eV too high.", "Energies are from the valence-band top, and states are counted down to −12 eV, or −17 for Zn 3d and I 5p. A shell may have gaps between its marks, so its centre is a mean and needn't be a level. Weight in a distant band can pull a mark far out, and the centre too.", "The shares of the highest filled and the lowest empty state are means over any states that are degenerate with them. Those within 0.3 eV can differ, since a flatter band nearby can outweigh that state.", "These states are calculated without spin–orbit coupling, which would split I 5p.", "The remaining notes are on the crystal's structure and ground state.", "r²SCAN+rVV10 puts Cu's and Ag's filled d levels too high, so such a compound's gap is typically 1 to 2 eV too narrow, and can close.", "With spin–orbit coupling a gap in r²SCAN+rVV10 is usually too narrow, so it needn't be nearer the real one than the gap without."], "caution": "Some of these results are doubtful; see the notes after them.", "structure": {"cell": {"a": 8.817, "b": 7.617, "c": 7.245}, "sites": [["Ag", "4b", 0.2451, 0.1829, 0], ["Zn", "2a", 0, 0.6758, 0.0072], ["I", "2a", 0, 0.3639, 0.1619], ["I", "2a", 0, 0.6407, 0.6486], ["I", "4b", 0.2525, 0.8264, 0.1117]], "relaxed_in": "r²SCAN+rVV10", "starting_structure": "a calculated one from the Materials Project"}, "values": {"filled_shells": {"Ag 4d": {"electrons_per_atom": 9.9, "centre_eV": -2.85, "lower_mark_eV": -3.8, "upper_mark_eV": -1.1}, "Zn 3d": {"electrons_per_atom": 10.0, "centre_eV": -6.67, "lower_mark_eV": -6.7, "upper_mark_eV": -6.5}, "I 5p": {"electrons_per_atom": 5.5, "centre_eV": -2.22, "lower_mark_eV": -4.2, "upper_mark_eV": -0.6}}, "shares_within_0.3_eV_of_the_valence_band_top_percent": {"I 5p": 76, "Ag 4d": 22, "Zn 3d": 1, "the rest": 1}, "shares_within_0.3_eV_of_the_conduction_band_bottom_percent": {"I 5p": 16, "the rest": 83}, "shares_of_the_highest_filled_state_percent": {"I 5p": 76, "Ag 4d": 22, "Zn 3d": 1, "the rest": 1}, "shares_of_the_lowest_empty_state_percent": {"I 5p": 12, "the rest": 88}}, "ground_state": {"method": "r²SCAN+rVV10", "program": "our DFT code", "energy_above_hull_meV_per_atom": 7, "magnetic_order": "none"}, "notes_on_the_results": {"notes": ["The rest of the states lies in shells that aren't named, such as most elements' outer s, or in no orbital, as between the atoms. At the conduction-band bottom it is so large that the named shells are a poor description. Most metals' empty p shells aren't projected on, so their neighbours' counts and shares take in part of that weight."]}, "run_times": {"this_property": ["Our DFT code, r²SCAN+rVV10 single point with density of states (14 atoms, 48 k-points, 448-point k-mesh for the density of states): 88 s on 16 vCPUs (AMD EPYC)."]}}